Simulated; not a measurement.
{"formula": "Fe7C3", "space_group": "Pnma", "property": "the elastic constants, and the bulk, shear and Young's moduli", "method": {"name": "small strains, starting from the crystal as relaxed in PBEsol", "program": "our DFT code", "run_in": "PBEsol", "as_run": ["Our DFT code strained the relaxed crystal, in PBEsol."], "in_general": "The cell is strained slightly along each independent direction, its atoms are relaxed, and the elastic constants are read from the stresses, in the ground state's own method and magnetic order. The moduli are Hill's means for a dense polycrystal at 0 K. They say how a perfect crystal gives at first, and nothing of when it yields or breaks. Our DFT code, VASP or ABINIT gives the forces and stresses, and our own scripts fit the constants to them. Outside our DFT code they also relax the atoms, and they correct VASP's stress for its cutoff."}, "notes": ["Our DFT code strained the relaxed crystal, in PBEsol."], "caution": "Some of these results are doubtful; see the notes after them.", "values": {"bulk_modulus_in_GPa": 268, "shear_modulus_in_GPa": 107, "Young's_modulus_in_GPa": 283}, "structure": {"cell": {"a": 4.449, "b": 6.754, "c": 11.561}, "sites": [["Fe", "4c", 0.0779, 0.25, 0.1274], ["Fe", "4c", 0.2724, 0.25, 0.9119], ["Fe", "4c", 0.2929, 0.25, 0.6994], ["Fe", "8d", 0.0603, 0.0638, 0.3085], ["Fe", "8d", 0.2494, 0.5656, 0.0157], ["C", "4c", 0.469, 0.25, 0.0614], ["C", "8d", 0.0412, 0.0272, 0.853]], "relaxed_in": "PBEsol", "starting_structure": "a calculated one from the Materials Project"}, "notes_on_the_results": {"notes": ["Elastic constants in GPa (atoms relaxed under strains of about 2%, x along a and y in the plane of a and b): C₁₁ = 387, C₁₂ = 183, C₁₃ = 194, C₂₂ = 453, C₂₃ = 183, C₃₃ = 458, C₄₄ = 129, C₅₅ = 110, C₆₆ = 67.3.", "A polycrystal, by Hill's mean: bulk modulus 268 GPa, shear modulus 107 GPa, Young's modulus 283 GPa, Poisson's ratio 0.32.", "The constants are rough, as the moments change abruptly under strain.", "A strain moves atoms by up to 0.07 Å, so a constant may depend on the strain's size."], "on_the_method": {"caveats": ["The constants are rough, as the moments change abruptly under strain."]}}, "run_times": {"this_calculation": ["Our DFT code, PBEsol relaxation in a fixed cell for the elastic constants, 7 runs (40 atoms, 308 k-points, spin-polarised): from 13 min (5 steps) to 45 min (7 steps) on 16 vCPUs, summing to 3.2 h.", "Our DFT code, PBEsol single point for the elastic constants (40 atoms, 308 k-points, spin-polarised): 2.5 min on 16 vCPUs (AMD EPYC).", "Together these used 52 vCPU-hours."]}}